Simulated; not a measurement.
{"material": "Nb₃Rh on In₂AsP(110)", "family": "metallic compounds on III–V and II–VI semiconductors", "design": {"semiconductor": "In2AsP", "face": "(110)", "contact": "Nb3Rh"}, "name": "Nb₃Rh on In₂AsP(110)", "semiconductor": "In2AsP", "semiconductor_face": "(110)", "contact": "Nb3Rh", "contact_structure": "relaxed from COD 1538197", "contact_space_group": "Pm-3n", "spin": "none, so any magnetic order is left out", "terminating_element": null, "segregated_element": null, "method": "Periodic cells of alternating semiconductor and contact, each with two interfaces and its own orientation of the contact, which takes the strain. The learned potential PET-MAD chose each cell's endings and arrangement. Our DFT code then relaxed all but the semiconductor's middle in r²SCAN (PAW, 480 eV). A barrier joins r²SCAN's Fermi level to the bulk's HSE06 band edges through the electrostatic potential in that middle, with spin–orbit coupling in the valence edge. It and the interface energy are means of the cell's two interfaces. The interface energy is against the bulk semiconductor and the strained contact, whose strain energy is the learned potential's, at the chemical potentials given, which are in the middle of any range that is left free, and against the pure element for any added atoms. That with no reservoir has each cell at the potentials that favour it least, of those that the two crystals allow with the difference between the two mixed elements held as given. A relaxation has settled once its forces are under 0.12 eV/Å and the next step promises under 0.03 eV, or once they are under 0.35 eV/Å and two steps have gained under 0.03 eV.", "check_against_measurements": {"summary": "This method failed its comparison with measurements on such contacts. Against 47 published barriers of cleanly laid contacts on III–V crystals, nearly all pure metals and two on an antimony-covered face, it was 0.30 eV off (root mean square), and 0.19 eV too low on average. The difference between two contacts on one crystal was 0.22 eV off, which is worse than the 0.17 eV of predicting none, though the difference between two semiconductors under one metal did beat that. These compounds, the ordered alloys and interface energies are unchecked. So these values are this method's, and aren't known to be a real contact's.", "properties": {}}, "notes": ["arsenic's chemical potential is against its layers as r²SCAN relaxed them, which lie much further apart than in grey arsenic", "every interface is clean and at 0 K; the search lets the outer 3 to 4 Å of each crystal mix, which for a reactive metal can take up most or all of the contact, as that may be only 11 Å thick", "the search is short and can miss the lowest arrangement, and the barriers have no image lowering or band bending", "the k-mesh is shifted to leave out the zone's centre, so states at a band's very edge aren't sampled; a negative barrier means that the Fermi level lies in the band, and its size is rough", "VASP supplied the band edges' small steps from the k-mesh to the true extrema, and the spin–orbit shift", "the two mixed elements' chemical potentials differ as the energies of formation of InAs and InP do, or as nearly as the contact allows", "In₂AsP is an ordered crystal, which stands for the alloy with equal parts"], "caution": "Some of these results are doubtful; see the notes after them.", "electron_barrier_eV": 0.02, "hole_barrier_eV": 0.73, "hse06_band_gap_eV": 0.75, "interface_energy_J_per_m2": 0.37, "interface_energy_with_no_reservoir_J_per_m2": 0.82, "values_are": "means over the cells", "cells_without_a_result": 0, "barrier_standard_error_eV": 0.14, "barrier_standard_error_is": "from the 0.14 eV by which such a contact's cells usually scatter", "chemical_potentials_against_the_elements_eV": {"In": -0.37, "As": -0.39, "P": -0.37, "Nb": -0.21, "Rh": -0.63}, "cells": [{"contact_face": "(110)", "contact_strains_percent": [1.1, 0.9], "area_angstrom2": 76.5, "formula": "As18In35Nb41P23Rh17", "electron_barrier_eV": 0.02, "hole_barrier_eV": 0.73, "interface_energy_J_per_m2": 0.37, "rough_electron_barriers_at_the_semiconductors_upper_and_lower_faces_from_the_field_in_its_middle_eV": [0.09, -0.05], "k_mesh": [4, 4, 1], "largest_force_eV_per_angstrom": 0.071, "relaxation_settled": true, "thickest_mixed_layer_angstrom": 2.0, "contact_atoms": 58, "contact_atoms_over_3.6_angstrom_from_the_semiconductors": 30, "structure_from_the_learned_potential": {"lattice_angstrom": [[4.248, 6.001, 0.0], [-8.496, 6.001, 0.0], [-4.739, 1.805, 38.247]], "species": ["Nb", "Nb", "Nb", "Nb", "Nb", "Nb", "Nb", "Nb", "Nb", "Nb", "Nb", "Nb", "Rh", "Rh", "Rh", "Rh", "P", "P", "P", "In", "Nb", "P", "In", "As", "In", "As", "In", "As", "In", "P", "In", "In", "P", "In", "P", "As", "As", "As", "In", "In", "In", "In", "P", "In", "P", "In", "P", "As", "As", "As", "In", "In", "In", "In", "P", "In", "P", "In", "P", "As", "As", "As", "In", "In", "In", "In", "P", "In", "P", "In", "P", "In", "In", "In", "As", "As", "As", "P", "P", "In", "P", "In", "In", "In", "In", "In", "As", "Rh", "P", "P", "Nb", "As", "P", "Nb", "As", "Nb", "Nb", "P", "Rh", "Rh", "Rh", "Rh", "Nb", "Nb", "Nb", "Nb", "Nb", "Nb", "Nb", "Nb", "Nb", "Nb", "Nb", "Nb", "Rh", "Rh", "Rh", "Rh", "Nb", "Nb", "Nb", "Nb", "Nb", "Nb", "Nb", "Nb", "Nb", "Nb", "Nb", "Nb", "Rh", "Rh", "Rh", "Rh"], "cartesian_positions_angstrom": [[-3.422, 8.0, -15.446], [-0.265, 7.981, -15.472], [0.851, 4.974, -15.428], [-4.488, 10.998, -15.374], [-1.836, 3.586, -14.7], [-6.114, 6.382, -14.579], [-3.963, 4.995, -14.521], [0.294, 1.972, -14.365], [1.981, 6.652, -13.672], [-5.6, 9.334, -13.635], [-1.28, 6.455, -13.631], [-2.428, 9.371, -13.519], [-3.878, 2.818, -12.957], [-4.082, 7.213, -12.884], [0.232, 4.349, -12.85], [-3.731, 11.507, -12.473], [-1.402, 2.655, -12.379], [-6.553, 7.487, -12.162], [2.471, 5.025, -11.953], [-5.281, 5.065, -11.771], [-2.294, 4.919, -11.642], [-2.245, 7.533, -11.528], [0.376, 6.591, -11.058], [-4.117, 10.644, -9.906], [2.115, 3.023, -9.827], [-0.305, 4.376, -9.581], [-2.404, 2.534, -9.539], [-4.135, 4.581, -9.451], [-2.116, 9.001, -9.369], [-6.405, 7.606, -7.559], [-8.432, 5.988, -7.543], [-0.048, 5.956, -7.445], [-2.115, 7.471, -7.364], [-4.31, 6.163, -7.352], [2.125, 7.352, -7.326], [-4.248, 4.501, -5.309], [-4.248, 10.502, -5.309], [0.0, 4.501, -5.309], [-2.124, 8.954, -5.309], [-6.372, 8.954, -5.309], [-2.124, 2.953, -5.309], [-4.248, 6.048, -3.186], [-2.124, 7.501, -3.186], [0.0, 0.047, -3.186], [-6.372, 7.501, -3.186], [0.0, 6.048, -3.186], [-2.124, 1.5, -3.186], [-4.248, 4.501, -1.062], [-4.248, 10.502, -1.062], [0.0, 4.501, -1.062], [-2.124, 8.954, -1.062], [-6.372, 8.954, -1.062], [-2.124, 2.953, -1.062], [-4.248, 6.048, 1.062], [-2.124, 7.501, 1.062], [0.0, 0.047, 1.062], [-6.372, 7.501, 1.062], [0.0, 6.048, 1.062], [-2.124, 1.5, 1.062], [-4.248, 4.501, 3.186], [-4.248, 10.502, 3.186], [0.0, 4.501, 3.186], [-2.124, 8.954, 3.186], [-6.372, 8.954, 3.186], [-2.124, 2.953, 3.186], [-4.248, 6.048, 5.309], [-2.124, 7.501, 5.309], [0.0, 0.047, 5.309], [-6.372, 7.501, 5.309], [0.0, 6.048, 5.309], [-2.124, 1.5, 5.309], [2.082, 3.036, 7.32], [-2.033, 2.992, 7.374], [-2.171, 8.955, 7.422], [-4.23, 4.428, 7.379], [-4.263, 10.539, 7.492], [0.012, 4.652, 7.62], [-6.448, 7.291, 9.247], [-2.099, 1.635, 9.512], [-4.219, 5.998, 9.456], [-2.202, 7.574, 9.607], [4.078, 5.911, 9.802], [-0.044, 6.155, 9.988], [2.681, 3.032, 10.874], [-1.56, 3.451, 11.349], [-2.412, 9.288, 11.531], [-4.151, 4.338, 11.652], [-0.19, 5.467, 12.702], [1.862, 6.636, 12.501], [-7.235, 6.866, 12.495], [-4.708, 10.884, 12.615], [-4.467, 8.153, 13.476], [-1.895, 6.779, 13.54], [0.474, 8.461, 13.613], [1.528, 3.853, 13.561], [-5.502, 5.277, 13.654], [-0.666, 1.985, 13.774], [-7.883, 5.761, 14.605], [-2.389, 4.54, 14.623], [-2.227, 8.904, 14.618], [1.821, 6.051, 14.838], [-6.526, 7.661, 14.827], [-3.892, 6.652, 15.551], [-4.927, 9.853, 15.583], [-0.609, 6.796, 15.66], [0.17, 3.772, 15.74], [-4.461, 3.747, 16.388], [-2.368, 2.315, 16.463], [-6.515, 5.282, 16.599], [-0.252, 0.86, 16.634], [-6.02, 8.298, 17.413], [-1.818, 5.301, 17.414], [-2.854, 8.292, 17.342], [1.41, 5.263, 17.464], [-4.443, 10.534, 18.324], [-0.205, 7.54, 18.328], [-4.43, 6.04, 18.287], [-0.228, 3.05, 18.372], [-7.086, 6.812, 19.236], [-2.876, 3.784, 19.194], [-1.782, 9.776, 19.197], [2.409, 6.788, 19.252], [-4.432, 8.28, 20.102], [-0.227, 5.302, 20.146], [-2.321, 6.792, 20.118], [1.912, 3.786, 20.104], [-3.939, 11.281, 20.974], [0.299, 8.308, 21.06], [-4.948, 5.281, 21.015], [-0.737, 2.309, 21.032], [-6.574, 7.576, 21.87], [-2.344, 4.526, 21.928], [-2.315, 9.055, 21.889], [1.919, 6.011, 21.94]]}, "structure_relaxed_in_r2scan": {"lattice_angstrom": [[4.248, 6.001, 0.0], [-8.496, 6.001, 0.0], [-4.752, 1.808, 38.38]], "species": ["Nb", "Nb", "Nb", "Nb", "Nb", "Nb", "Nb", "Nb", "Nb", "Nb", "Nb", "Nb", "Rh", "Rh", "Rh", "Rh", "P", "P", "P", "In", "Nb", "P", "In", "As", "In", "As", "In", "As", "In", "P", "In", "In", "P", "In", "P", "As", "As", "As", "In", "In", "In", "In", "P", "In", "P", "In", "P", "As", "As", "As", "In", "In", "In", "In", "P", "In", "P", "In", "P", "As", "As", "As", "In", "In", "In", "In", "P", "In", "P", "In", "P", "In", "In", "In", "As", "As", "As", "P", "P", "In", "P", "In", "In", "In", "In", "In", "As", "Rh", "P", "P", "Nb", "As", "P", "Nb", "As", "Nb", "Nb", "P", "Rh", "Rh", "Rh", "Rh", "Nb", "Nb", "Nb", "Nb", "Nb", "Nb", "Nb", "Nb", "Nb", "Nb", "Nb", "Nb", "Rh", "Rh", "Rh", "Rh", "Nb", "Nb", "Nb", "Nb", "Nb", "Nb", "Nb", "Nb", "Nb", "Nb", "Nb", "Nb", "Rh", "Rh", "Rh", "Rh"], "cartesian_positions_angstrom": [[-3.434, 7.998, -15.484], [-0.25, 7.999, -15.533], [0.871, 5.011, -15.498], [-4.463, 11.033, -15.414], [-1.822, 3.599, -14.742], [-6.105, 6.382, -14.563], [-3.956, 4.99, -14.606], [0.31, 1.998, -14.364], [1.994, 6.663, -13.696], [-5.583, 9.371, -13.614], [-1.304, 6.481, -13.666], [-2.452, 9.398, -13.552], [-3.864, 2.821, -13.064], [-4.038, 7.214, -12.986], [0.202, 4.438, -12.943], [-3.695, 11.494, -12.462], [-1.434, 2.674, -12.391], [-6.502, 7.516, -12.165], [2.495, 5.064, -11.975], [-5.231, 5.067, -11.817], [-2.269, 4.938, -11.692], [-2.25, 7.618, -11.568], [0.368, 6.64, -11.065], [-4.152, 10.611, -9.913], [2.088, 3.006, -9.839], [-0.29, 4.385, -9.603], [-2.414, 2.548, -9.543], [-4.176, 4.573, -9.458], [-2.131, 8.996, -9.346], [-6.41, 7.606, -7.54], [-8.438, 5.977, -7.562], [-0.02, 5.948, -7.461], [-2.106, 7.454, -7.346], [-4.313, 6.159, -7.366], [2.132, 7.367, -7.314], [-4.248, 4.501, -5.309], [-4.248, 10.502, -5.309], [0.0, 4.501, -5.309], [-2.124, 8.954, -5.309], [-6.372, 8.954, -5.309], [-2.124, 2.953, -5.309], [-4.248, 6.048, -3.186], [-2.124, 7.501, -3.186], [0.0, 0.047, -3.186], [-6.372, 7.501, -3.186], [0.0, 6.048, -3.186], [-2.124, 1.5, -3.186], [-4.248, 4.501, -1.062], [-4.248, 10.502, -1.062], [0.0, 4.501, -1.062], [-2.124, 8.954, -1.062], [-6.372, 8.954, -1.062], [-2.124, 2.953, -1.062], [-4.248, 6.048, 1.062], [-2.124, 7.501, 1.062], [0.0, 0.047, 1.062], [-6.372, 7.501, 1.062], [0.0, 6.048, 1.062], [-2.124, 1.5, 1.062], [-4.248, 4.501, 3.186], [-4.248, 10.502, 3.186], [0.0, 4.501, 3.186], [-2.124, 8.954, 3.186], [-6.372, 8.954, 3.186], [-2.124, 2.953, 3.186], [-4.248, 6.048, 5.309], [-2.124, 7.501, 5.309], [0.0, 0.047, 5.309], [-6.372, 7.501, 5.309], [0.0, 6.048, 5.309], [-2.124, 1.5, 5.309], [2.079, 3.037, 7.325], [-2.023, 2.984, 7.382], [-2.169, 8.962, 7.426], [-4.222, 4.432, 7.385], [-4.271, 10.54, 7.484], [0.013, 4.658, 7.594], [-6.426, 7.25, 9.211], [-2.066, 1.632, 9.516], [-4.184, 5.998, 9.476], [-2.17, 7.586, 9.601], [4.093, 5.886, 9.826], [-0.005, 6.156, 9.985], [2.585, 2.94, 10.941], [-1.557, 3.425, 11.359], [-2.378, 9.191, 11.623], [-4.138, 4.356, 11.718], [-0.174, 5.413, 12.641], [1.857, 6.615, 12.56], [-7.292, 6.889, 12.505], [-4.731, 10.874, 12.63], [-4.455, 8.063, 13.518], [-1.73, 6.95, 13.445], [0.398, 8.365, 13.544], [1.515, 3.901, 13.658], [-5.577, 5.338, 13.644], [-0.674, 1.972, 13.862], [-7.905, 5.764, 14.612], [-2.268, 4.539, 14.93], [-2.282, 9.002, 14.843], [1.78, 6.096, 14.922], [-6.526, 7.735, 14.86], [-3.899, 6.679, 15.644], [-4.925, 9.853, 15.645], [-0.655, 6.841, 15.672], [0.161, 3.768, 15.839], [-4.478, 3.763, 16.443], [-2.405, 2.313, 16.567], [-6.481, 5.358, 16.641], [-0.242, 0.879, 16.684], [-6.007, 8.321, 17.472], [-1.828, 5.343, 17.545], [-2.846, 8.304, 17.46], [1.396, 5.296, 17.557], [-4.46, 10.531, 18.367], [-0.201, 7.56, 18.419], [-4.425, 6.053, 18.39], [-0.246, 3.079, 18.44], [-7.111, 6.816, 19.292], [-2.878, 3.793, 19.293], [-1.783, 9.833, 19.247], [2.44, 6.79, 19.318], [-4.443, 8.303, 20.172], [-0.22, 5.326, 20.24], [-2.313, 6.825, 20.22], [1.904, 3.794, 20.185], [-3.926, 11.321, 21.07], [0.306, 8.368, 21.168], [-4.956, 5.274, 21.12], [-0.769, 2.29, 21.146], [-6.568, 7.602, 21.953], [-2.328, 4.554, 22.045], [-2.33, 9.069, 21.962], [1.889, 6.022, 22.03]]}}], "notes_on_the_results": {"notes": ["in cell 1 the two interfaces together are rich in the semiconductor's anions, as the search could choose among a face's endings and add atoms; a real contact with fewer to draw on could have another barrier", "at electron barriers under 0.10 eV the Fermi level is inside r²SCAN's own conduction band, whose electrons may hold the barrier up", "in its cell the two crystals have mixed, so the interface isn't abrupt: the barrier there is that of the mixed layer found, and not of the contact's own crystal and face, and the interface energy includes the heat of that reaction, as far as this thin cell and short search let it go", "the search could add or remove atoms at the chemical potentials given, as if from a reservoir, and the interface energy includes what that gained; had the two crystals been their only source, with pure elements left over or the alloy's proportions shifted, the same cells would give 0.82 J/m², or less if those elements reacted in turn"]}, "run_times": ["structure search with the learned potential PET-MAD (134 atoms): 1,110 s on 16 vCPUs (AMD EPYC).", "r²SCAN relaxation in our DFT code (134 atoms): 585 s on 16 vCPUs (AMD EPYC).", "r²SCAN single point in our DFT code (134 atoms): 1,641 s on 16 vCPUs (Intel Xeon)."]}